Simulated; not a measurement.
{"material": "amorphous Mg₀.₈P₀.₂O₁.₃ on InAs", "family": "amorphous insulators on silicon, germanium and other cubic channels", "design": {"channel": "InAs", "host": "Mg", "guest": "P", "share": 0.2, "nitrogen": 0}, "what": "one cell of amorphous Mg₀.₈P₀.₂O₁.₃", "formula": "Mg40O65P10", "method": "Quenched from the melt with the learned potential PET-MAD, which also gave the vibrations, and relaxed with its cell in r²SCAN (our DFT code). The gap with vibrations is from one snapshot, so its difference from the gap at rest is noisy. A gap is at Γ. It passes over one filled level for every 20 anions, and up to as many empty ones that are spread over fewer than ten atoms. The optical permittivity is from r²SCAN in VASP.", "check_against_measurements": {"summary": "This method failed its check, against internal photoemission from one group on 12 channels and photoemission from seven groups on silicon. Between channels, a change in the insulator's conduction edge over the channel's valence edge was 0.68 eV off (root mean square), where 0.5 was allowed and predicting no change gives 0.70. A change of insulator was 0.69 eV off for electrons, against 0.64, and 0.87 for holes, against 0.92. Without silica, both were about twice as far off as predicting no change. Against internal photoemission, the conduction edges of insulators other than silica lay 0.5 eV too low on silicon, on average, and 0.5 eV too high on germanium. Barriers for holes were 0.7 eV too high on average, and Al₂O₃'s and HfO₂'s on silicon 0.9 to 2.3 eV too high. Nine of the alloy channels weren't compared, SiGe among them. The channel's gap, which the barrier for electrons subtracts, is unchecked, as are the density, the permittivity and the bonds.", "properties": {}}, "caveats": ["By our own rule, a cell is partly crystallised if its cations' strongest Bragg peak is over half a perfect crystal's. Glassy ones have 0.15 to 0.4 of it, and some lie between.", "The hybrid's gaps of these glasses can miss those of real films by about 2 eV either way. Silica's is 9.9 eV against a measured 8.9 (Afanas'ev and Stesmans, 2000)."], "quench_ps": 14.1, "partly_crystallised": false, "density_g_cm3": 2.66, "optical_permittivity_zz": 2.528, "gap_ev": {"r2scan": 3.736, "hse06": 4.793, "dielectric_dependent_pbe0": 6.918, "dielectric_dependent_pbe0_with_vibrations": 6.514}, "cations": {"Mg": {"anions_around": 4.425, "median_bond_angstrom": 2.003}, "P": {"anions_around": 4.0, "median_bond_angstrom": 1.544}}, "largest_force_left_ev_angstrom": 0.024, "structure_from_learned_potential": {"lattice_angstrom": [[11.321, 0.0, 0.0], [0.0, 11.321, 0.0], [0.0, 0.0, 11.321]], "sites_fractional": [["Mg", 0.6855, 0.3358, 0.0689], ["Mg", 0.7927, 0.4216, 0.3138], ["Mg", 0.9706, 0.3577, 0.5192], ["Mg", 0.2186, 0.2746, 0.4223], ["Mg", 0.2106, 0.0328, 0.2117], ["O", 0.0756, 0.465, 0.9187], ["O", 0.9974, 0.7286, 0.3757], ["O", 0.4561, 0.0971, 0.4285], ["Mg", 0.1121, 0.9674, 0.6847], ["P", 0.1235, 0.8844, 0.0357], ["O", 0.384, 0.729, 0.171], ["O", 0.3641, 0.9606, 0.5762], ["Mg", 0.9159, 0.7071, 0.102], ["O", 0.6709, 0.0588, 0.7358], ["O", 0.0246, 0.8, 0.0025], ["O", 0.0833, 0.0144, 0.0456], ["O", 0.6008, 0.7207, 0.1144], ["O", 0.5985, 0.5525, 0.8486], ["O", 0.9338, 0.2085, 0.4293], ["Mg", 0.3275, 0.5381, 0.6937], ["O", 0.8279, 0.0847, 0.1648], ["Mg", 0.5691, 0.2117, 0.8248], ["Mg", 0.0232, 0.2766, 0.2978], ["Mg", 0.2781, 0.0522, 0.9288], ["P", 0.8925, 0.8078, 0.3609], ["P", 0.6932, 0.0677, 0.1501], ["Mg", 0.3605, 0.0995, 0.712], ["O", 0.2187, 0.6136, 0.0072], ["O", 0.4735, 0.4338, 0.6612], ["Mg", 0.6959, 0.8518, 0.9786], ["O", 0.1709, 0.8515, 0.1592], ["Mg", 0.0152, 0.5073, 0.75], ["Mg", 0.405, 0.8232, 0.3111], ["O", 0.0304, 0.8241, 0.7587], ["O", 0.1654, 0.8085, 0.6021], ["O", 0.5657, 0.8486, 0.362], ["O", 0.2658, 0.558, 0.5366], ["Mg", 0.034, 0.5544, 0.3576], ["O", 0.2396, 0.1175, 0.5016], ["Mg", 0.8095, 0.1454, 0.3342], ["O", 0.8382, 0.5163, 0.7478], ["Mg", 0.955, 0.4375, 0.0765], ["O", 0.6563, 0.9411, 0.1244], ["Mg", 0.2873, 0.7214, 0.8787], ["Mg", 0.539, 0.2394, 0.3276], ["O", 0.6109, 0.8569, 0.8189], ["O", 0.9957, 0.6506, 0.6186], ["O", 0.6549, 0.6277, 0.6112], ["O", 0.8295, 0.9632, 0.9324], ["Mg", 0.3361, 0.7874, 0.5914], ["Mg", 0.1755, 0.6657, 0.1705], ["O", 0.9151, 0.9373, 0.3939], ["O", 0.3479, 0.3244, 0.5176], ["O", 0.2089, 0.6188, 0.3321], ["O", 0.3102, 0.1052, 0.0864], ["O", 0.6984, 0.3019, 0.7342], ["Mg", 0.483, 0.4436, 0.2244], ["P", 0.3385, 0.0361, 0.4631], ["O", 0.8966, 0.3362, 0.2051], ["O", 0.4333, 0.1071, 0.8709], ["O", 0.3796, 0.7148, 0.4415], ["O", 0.4467, 0.7227, 0.9569], ["O", 0.4287, 0.2821, 0.2048], ["O", 0.8003, 0.8842, 0.708], ["O", 0.1991, 0.0882, 0.7743], ["P", 0.4751, 0.6814, 0.0824], ["P", 0.313, 0.5936, 0.4162], ["O", 0.7343, 0.0949, 0.4878], ["Mg", 0.0551, 0.1964, 0.7563], ["Mg", 0.8996, 0.8215, 0.866], ["Mg", 0.9054, 0.059, 0.5173], ["O", 0.5715, 0.3157, 0.4931], ["O", 0.6446, 0.3757, 0.2427], ["O", 0.925, 0.1901, 0.8774], ["P", 0.2035, 0.4845, 0.9633], ["O", 0.8737, 0.4906, 0.4478], ["O", 0.5411, 0.3184, 0.9615], ["Mg", 0.6517, 0.4756, 0.7011], ["Mg", 0.9228, 0.082, 0.0135], ["Mg", 0.4633, 0.1816, 0.04], ["Mg", 0.5431, 0.6984, 0.785], ["O", 0.7827, 0.7575, 0.428], ["O", 0.1676, 0.1918, 0.2704], ["O", 0.0963, 0.393, 0.4028], ["P", 0.671, 0.9216, 0.7141], ["O", 0.807, 0.7141, 0.9652], ["O", 0.4813, 0.2126, 0.6583], ["O", 0.6438, 0.1027, 0.274], ["O", 0.1565, 0.6407, 0.7579], ["O", 0.2253, 0.3972, 0.0629], ["O", 0.0104, 0.3475, 0.6875], ["O", 0.4016, 0.512, 0.3579], ["Mg", 0.8274, 0.604, 0.5766], ["Mg", 0.6669, 0.1981, 0.6031], ["Mg", 0.7615, 0.5639, 0.8996], ["Mg", 0.6758, 0.8083, 0.2413], ["O", 0.3015, 0.9587, 0.3553], ["O", 0.9753, 0.0663, 0.6676], ["O", 0.8488, 0.8056, 0.2276], ["O", 0.8106, 0.4202, 0.9806], ["O", 0.0117, 0.5798, 0.1684], ["O", 0.6452, 0.152, 0.0576], ["O", 0.2229, 0.8779, 0.941], ["Mg", 0.2699, 0.2601, 0.1544], ["Mg", 0.6033, 0.9954, 0.4422], ["O", 0.3825, 0.7012, 0.729], ["O", 0.6028, 0.8943, 0.5994], ["Mg", 0.8475, 0.0584, 0.7872], ["Mg", 0.4751, 0.4662, 0.9264], ["Mg", 0.8476, 0.3405, 0.8175], ["Mg", 0.6212, 0.7473, 0.4982], ["P", 0.4641, 0.3257, 0.5785], ["P", 0.0861, 0.7287, 0.6795], ["O", 0.3006, 0.4717, 0.8643], ["O", 0.4699, 0.5444, 0.0852]]}, "structure_after_r2scan": {"lattice_angstrom": [[11.415, 0.0, 0.073], [0.0, 11.258, -0.115], [0.073, -0.115, 11.283]], "sites_fractional": [["Mg", 0.6858, 0.3395, 0.0648], ["Mg", 0.7964, 0.412, 0.31], ["Mg", 0.963, 0.3529, 0.5202], ["Mg", 0.2191, 0.2794, 0.4245], ["Mg", 0.2179, 0.0335, 0.2137], ["O", 0.0779, 0.4625, 0.9147], ["O", 0.0024, 0.734, 0.3706], ["O", 0.4576, 0.0983, 0.428], ["Mg", 0.1117, 0.966, 0.6959], ["P", 0.122, 0.888, 0.0353], ["O", 0.3875, 0.737, 0.17], ["O", 0.3642, 0.965, 0.5758], ["Mg", 0.9127, 0.7062, 0.1076], ["O", 0.6659, 0.0621, 0.7426], ["O", 0.0223, 0.8018, 0.0092], ["O", 0.0814, 0.0185, 0.0433], ["O", 0.5985, 0.7215, 0.099], ["O", 0.5992, 0.5546, 0.8481], ["O", 0.929, 0.1983, 0.4297], ["Mg", 0.3275, 0.5385, 0.6874], ["O", 0.8279, 0.0779, 0.1659], ["Mg", 0.5691, 0.2114, 0.8226], ["Mg", 0.0216, 0.269, 0.2999], ["Mg", 0.2798, 0.0526, 0.929], ["P", 0.8893, 0.8017, 0.3699], ["P", 0.6938, 0.0699, 0.1515], ["Mg", 0.3588, 0.1053, 0.7112], ["O", 0.2176, 0.6125, 0.0065], ["O", 0.4763, 0.4377, 0.6574], ["Mg", 0.6922, 0.85, 0.9749], ["O", 0.1726, 0.8574, 0.157], ["Mg", 0.0143, 0.5074, 0.7483], ["Mg", 0.4088, 0.8251, 0.314], ["O", 0.0256, 0.8199, 0.7597], ["O", 0.1668, 0.8107, 0.6068], ["O", 0.5719, 0.8419, 0.3652], ["O", 0.2652, 0.5539, 0.5311], ["Mg", 0.033, 0.5511, 0.358], ["O", 0.243, 0.1243, 0.5046], ["Mg", 0.8175, 0.1038, 0.3426], ["O", 0.8383, 0.5215, 0.7472], ["Mg", 0.9581, 0.4372, 0.0726], ["O", 0.652, 0.9444, 0.1212], ["Mg", 0.2862, 0.7197, 0.8753], ["Mg", 0.5431, 0.2441, 0.3243], ["O", 0.612, 0.8542, 0.8177], ["O", 0.0021, 0.6465, 0.6131], ["O", 0.653, 0.6322, 0.6185], ["O", 0.8288, 0.9642, 0.9346], ["Mg", 0.3362, 0.7919, 0.592], ["Mg", 0.1701, 0.6684, 0.1702], ["O", 0.9025, 0.9376, 0.3907], ["O", 0.3576, 0.3269, 0.5072], ["O", 0.2084, 0.6087, 0.3259], ["O", 0.3133, 0.1051, 0.0872], ["O", 0.7002, 0.3037, 0.7336], ["Mg", 0.4855, 0.4465, 0.2187], ["P", 0.3396, 0.0406, 0.4639], ["O", 0.9075, 0.3359, 0.1999], ["O", 0.432, 0.1107, 0.8689], ["O", 0.367, 0.7197, 0.4382], ["O", 0.4393, 0.7234, 0.952], ["O", 0.4305, 0.2835, 0.2035], ["O", 0.7976, 0.892, 0.7031], ["O", 0.1991, 0.0919, 0.7777], ["P", 0.4708, 0.6841, 0.0754], ["P", 0.3115, 0.5936, 0.4115], ["O", 0.7338, 0.0831, 0.4974], ["Mg", 0.0534, 0.1981, 0.7622], ["Mg", 0.9025, 0.8212, 0.8745], ["Mg", 0.9029, 0.0523, 0.5301], ["O", 0.5791, 0.3152, 0.4919], ["O", 0.6463, 0.3812, 0.2377], ["O", 0.9213, 0.1933, 0.8816], ["P", 0.2042, 0.4827, 0.9597], ["O", 0.869, 0.4865, 0.4484], ["O", 0.5429, 0.32, 0.9601], ["Mg", 0.6559, 0.4757, 0.7008], ["Mg", 0.9222, 0.0858, 0.0158], ["Mg", 0.4646, 0.1842, 0.0404], ["Mg", 0.5488, 0.6937, 0.7658], ["O", 0.8001, 0.7509, 0.46], ["O", 0.1709, 0.1924, 0.273], ["O", 0.0909, 0.3895, 0.4079], ["P", 0.6685, 0.9248, 0.7152], ["O", 0.808, 0.7161, 0.9702], ["O", 0.4812, 0.2163, 0.6556], ["O", 0.6475, 0.1015, 0.279], ["O", 0.157, 0.6402, 0.7567], ["O", 0.2261, 0.3932, 0.0559], ["O", 0.0022, 0.3444, 0.6891], ["O", 0.4075, 0.5185, 0.3542], ["Mg", 0.8289, 0.6082, 0.5782], ["Mg", 0.6679, 0.1988, 0.6025], ["Mg", 0.7592, 0.5671, 0.9017], ["Mg", 0.6645, 0.8094, 0.2282], ["O", 0.3039, 0.9615, 0.3557], ["O", 0.9772, 0.0638, 0.6759], ["O", 0.8307, 0.7856, 0.2439], ["O", 0.8118, 0.4245, 0.9801], ["O", 0.011, 0.5808, 0.1678], ["O", 0.6484, 0.1568, 0.0627], ["O", 0.2175, 0.8784, 0.9358], ["Mg", 0.271, 0.2626, 0.1555], ["Mg", 0.5984, 0.9941, 0.4479], ["O", 0.3837, 0.7011, 0.7236], ["O", 0.598, 0.8957, 0.6024], ["Mg", 0.8445, 0.059, 0.7917], ["Mg", 0.4753, 0.467, 0.9215], ["Mg", 0.8483, 0.3429, 0.8162], ["Mg", 0.632, 0.7492, 0.5021], ["P", 0.469, 0.3278, 0.5742], ["P", 0.0871, 0.7268, 0.6789], ["O", 0.3008, 0.4712, 0.8586], ["O", 0.4646, 0.5467, 0.0812]]}, "run_times": ["r²SCAN and HSE06 on the channel's crystal in our DFT code (8 atoms): 52 s on 16 vCPUs (AMD EPYC).", "melt, quench and vibrations of the glass with PET-MAD, 6 runs (115 atoms): 2,788 to 2,899 s each on 4 vCPUs (AMD EPYC).", "r²SCAN relaxation of the glass in our DFT code, 6 runs (115 atoms): 151 to 711 s each on 16 vCPUs (AMD EPYC, Intel Xeon).", "levels of the glass in our DFT code, once with HSE06 and twice with dielectric-dependent PBE0, 6 runs (115 atoms): 219 to 520 s each on 16 vCPUs (AMD EPYC, Intel Xeon).", "melt and quench of the insulator on the channel with PET-MAD, 10 runs (284 atoms): 658 to 1,553 s each on 16 vCPUs (AMD EPYC, Intel Xeon).", "r²SCAN relaxation of the stack in our DFT code, 10 runs (284 atoms): 300 to 1,364 s each on 16 vCPUs (AMD EPYC, Intel Xeon)."]}